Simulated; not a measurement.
{"formula": "ZnCO3", "space_group": "Pnma", "property": "effective masses", "method": {"name": "r²SCAN without spin–orbit coupling or phonons, as the bare bands' conductivity masses, averaged over each edge's carriers at 300 K", "program": "The DFT code and BoltzTraP2 26.3.1", "known_error": "We have no test on bands as narrow as its holes', whose masses depend strongly on the functional, and whose real carriers often hop as small polarons, while in our tests the electrons' masses of 12 semiconductors were 8% off HSE06's."}, "notes": ["A carrier's mass is the harmonic mean over directions.", "The distance to the next band is the least at one k-point, among the states within 0.1 eV of the edge.", "Coordinates of k are in the reciprocal axes of the conventional cell.", "The remaining notes are on the crystal's structure and ground state.", "The gap in r²SCAN is typically 20 to 30% too narrow, by our tests."], "structure": {"cell": {"a": 5.877, "b": 7.531, "c": 4.361}, "sites": [["Zn", "4a", 0, 0, 0], ["C", "4c", 0.1334, 0.25, 0.4988], ["O", "4c", 0.0482, 0.25, 0.2294], ["O", "8d", 0.1818, 0.1021, 0.6326]], "relaxed_in": "r²SCAN", "starting_structure": "a calculated one from the Alexandria database"}, "values": {"electron_mass_mₑ": 1.5, "electron_masses_by_direction_mₑ": {"along b": 1.2, "along c": 1.3, "along a": 2.3}, "electron_density_of_states_mass_mₑ": 2.5, "effective_density_of_conduction_states_at_300_K_per_cm3": 1e+20, "conduction_bottom_at": "near k = (0, 0, 0.4)", "distance_to_the_next_conduction_band_eV": 0.0, "hole_mass_mₑ": 3.9, "hole_masses_by_direction_mₑ": {"along b": 2.6, "along c": 2.8, "along a": 39}, "hole_density_of_states_mass_mₑ": 11, "effective_density_of_valence_states_at_300_K_per_cm3": 9.2e+20, "valence_top_at": "zone-boundary point k = (0.5, 0, 0.5)", "distance_to_the_next_valence_band_eV": 0.0}, "ground_state": {"method": "r²SCAN", "program": "dft", "energy_above_hull_meV_per_atom": 49, "magnetic_order": "none"}, "notes_on_the_results": {"notes": ["The valence band comes within 0.02 eV of its top at a point near k = (0, 0, 0.4) too.", "Two bands meet at the valence top, to within 5 meV.", "The remaining notes are on the crystal's structure and ground state.", "The crystal lies 49 meV per atom above another structure of this formula, a measured one (COD 9000099) in space group R-3c."]}, "run_times": {"this_property": ["r²SCAN single point with band energies, 6 runs (20 atoms, 48 k-points): from 6 s (bands at 60 k-points) to 14 s (bands at 320 k-points) on 16 vCPUs (AMD EPYC), summing to 63 s.", "r²SCAN single point with band energies (20 atoms, 48 k-points, bands at 1 k-point): 8 s on 4 vCPUs (AMD EPYC).", "BoltzTraP2, band interpolation and Boltzmann transport (20 atoms, 6 bands, 635 irreducible k-points): 23 s on 4 vCPUs (Intel Xeon).", "Together these used 19 vCPU-minutes."]}}